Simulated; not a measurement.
{"formula": "C28H26N2O4Ti", "space_group": "C2", "property": "orbital make-up of the electronic states", "method": {"name": "r²SCAN+rVV10, with Löwdin's projections of the states", "program": "our DFT code", "known_error": "In our tests on 61 crystals, our DFT code and VASP agreed within 0.05 eV on a centre and 1 point on a share nine times in ten, but another choice of orbitals often changes a share by 10 to 60% of itself, and typically moves a centre by 0.1 eV, or by 0.3 for an early metal's d and 0.7 for a metal's p."}, "notes": ["Our DFT code projects the states on free atoms' orbitals, made orthogonal by Löwdin's method, and our own script averages over energy, so counts and shares are approximate.", "A shell's centre is the mean energy of the middle 80% of its filled states, over all its element's atoms, and its marks are the means around their 10% and 90% points. Its count includes its share of the bonds, so a formally empty shell has one too.", "What a shell has below the lowest energy that is counted, as in the 2s bands of N, O and F, is left out, so its count can be short.", "Energies are from the valence-band top, and states are counted down to −12 eV. A shell may have gaps between its marks, so its centre is a mean and needn't be a level. Weight in a distant band can pull a mark far out, and the centre too.", "The shares of the highest filled and the lowest empty state are means over any states that are degenerate with them. Those within 0.3 eV can differ, since a flatter band nearby can outweigh that state.", "The rest of the states lies in shells that aren't named, such as most elements' outer s, or in no orbital, as between the atoms. Most metals' empty p shells aren't projected on, so their neighbours' counts and shares take in part of that weight."], "caution": "The crystal's structure or ground state is in some doubt; see the notes after the results.", "values": {"filled_shells": {"N 2p": {"electrons_per_atom": 3.9, "centre_eV": -3.88, "lower_mark_eV": -6.9, "upper_mark_eV": -1.1}, "H 1s": {"electrons_per_atom": 0.7, "centre_eV": -5.95, "lower_mark_eV": -9.8, "upper_mark_eV": -3.1}, "Ti 3d": {"electrons_per_atom": 2.3, "centre_eV": -2.73, "lower_mark_eV": -6.5, "upper_mark_eV": -0.7}, "C 2p": {"electrons_per_atom": 2.8, "centre_eV": -5.01, "lower_mark_eV": -9.1, "upper_mark_eV": -1.3}, "O 2p": {"electrons_per_atom": 4.4, "centre_eV": -4.8, "lower_mark_eV": -7.9, "upper_mark_eV": -1.3}}, "shares_within_0.3_eV_of_the_valence_band_top_percent": {"C 2p": 70, "O 2p": 22, "H 1s": 3, "Ti 3d": 2, "N 2p": 1, "the rest": 1}, "shares_within_0.3_eV_of_the_conduction_band_bottom_percent": {"Ti 3d": 74, "C 2p": 16, "O 2p": 6, "N 2p": 2, "the rest": 2}, "shares_of_the_highest_filled_state_percent": {"C 2p": 74, "O 2p": 19, "H 1s": 3, "Ti 3d": 2, "N 2p": 1, "the rest": 1}, "shares_of_the_lowest_empty_state_percent": {"Ti 3d": 73, "C 2p": 16, "O 2p": 6, "N 2p": 2, "H 1s": 1, "the rest": 2}}, "structure": {"cell": {"a": 24.981, "b": 7.294, "c": 6.299, "beta": 99.2}, "sites": [["N", "4c", 0.0262, 0.0042, 0.2229], ["H", "4c", 0.015, 0.5011, 0.6941], ["H", "4c", 0.0474, 0.832, 0.5777], ["H", "4c", 0.0578, 0.4499, 0.1121], ["H", "4c", 0.0929, 0.132, 0.8184], ["H", "4c", 0.1137, 0.7505, 0.2488], ["H", "4c", 0.1256, 0.0856, 0.0828], ["H", "4c", 0.1281, 0.5139, 0.5815], ["H", "4c", 0.1462, 0.1607, 0.5428], ["H", "4c", 0.1755, 0.6946, 0.5604], ["H", "4c", 0.1974, 0.4897, 0.7011], ["H", "4c", 0.211, 0.8593, 0.1102], ["H", "4c", 0.2014, 0.3343, 0.0214], ["H", "4c", 0.2327, 0.1327, 0.4098], ["Ti", "2a", 0, 0.8146, 0], ["C", "4c", 0.0407, 0.1373, 0.3251], ["C", "4c", 0.04, 0.597, 0.7963], ["C", "4c", 0.0579, 0.7698, 0.7345], ["C", "4c", 0.0627, 0.5691, 0.0157], ["C", "4c", 0.0901, 0.8521, 0.9142], ["C", "4c", 0.0929, 0.7261, 0.0874], ["C", "4c", 0.1185, 0.0327, 0.9179], ["C", "4c", 0.172, 0.0133, 0.8359], ["C", "4c", 0.1698, 0.5459, 0.5646], ["C", "4c", 0.1792, 0.0869, 0.6389], ["C", "4c", 0.2155, 0.9202, 0.9567], ["C", "4c", 0.2285, 0.0725, 0.5631], ["C", "4c", 0.2282, 0.483, 0.3121], ["C", "4c", 0.2352, 0.4055, 0.1153], ["O", "4c", 0.0555, 0.2704, 0.4279], ["O", "4c", 0.1783, 0.4628, 0.3681]], "relaxed_in": "r²SCAN+rVV10", "starting_structure": "a measured one from the Crystallography Open Database"}, "ground_state": {"method": "r²SCAN+rVV10", "program": "our DFT code", "energy_above_hull_meV_per_atom": 226, "magnetic_order": "none"}, "notes_on_the_results": {"notes": ["The remaining notes are on the crystal's structure and ground state.", "In our tests on crystals of molecules, so narrow a gap in r²SCAN+rVV10 was typically 25 to 40% narrower than HSE06's."]}, "run_times": {"this_property": ["Our DFT code, r²SCAN+rVV10 single point with density of states (61 atoms, 4×4×4 k-mesh, 576-point k-mesh for the density of states): 5.3 min on 16 vCPUs (Intel Xeon)."]}}